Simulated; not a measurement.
{"formula": "Mn2Pd7Au3", "space_group": "Fmmm", "property": "orbital make-up of the electronic states", "method": {"name": "r²SCAN, with Löwdin's projections of the states", "program": "our DFT code", "known_error": "In our tests on 61 crystals, our DFT code and VASP agreed within 0.05 eV on a centre and 1 point on a share nine times in ten, but another choice of orbitals often changes a share by 10 to 60% of itself, and typically moves a centre by 0.1 eV, or by 0.3 for an early metal's d and 0.7 for a metal's p."}, "notes": ["Our DFT code projects the states on free atoms' orbitals, made orthogonal by Löwdin's method, and our own script averages over energy, so counts and shares are approximate.", "A shell's centre is the mean energy of the middle 80% of its filled states, over all its element's atoms, and its marks are the means around their 10% and 90% points. Its count includes its share of the bonds, so a formally empty shell has one too.", "Energies are from the Fermi level, and states are counted down to −12 eV. A shell may have gaps between its marks, so its centre is a mean and needn't be a level. Weight in a distant band can pull a mark far out, and the centre too.", "Densities of states are of both spins, and are converged to about 5%, except beside narrow peaks and in dips. Those at the Fermi level are averaged over about 0.1 eV, so beside a steep edge they take in its tail.", "The rest of the states lies in shells that aren't named, such as most elements' outer s, or in no orbital, as between the atoms. Most metals' empty p shells aren't projected on, so their neighbours' counts and shares take in part of that weight.", "These states are calculated without spin–orbit coupling, which would split Au 5d.", "The remaining notes are on the crystal's structure and ground state.", "r²SCAN can give a metal moments that are too large, or that the real one lacks, and can choose the wrong order."], "caution": "The crystal's structure or ground state is in some doubt; see the notes after the results.", "structure": {"cell": {"a": 5.64, "b": 7.796, "c": 16.965}, "sites": [["Mn", "8i", 0, 0, 0.3329], ["Pd", "4a", 0, 0, 0], ["Pd", "8f", 0.25, 0.25, 0.25], ["Pd", "16j", 0.25, 0.25, 0.0845], ["Au", "4b", 0, 0, 0.5], ["Au", "8i", 0, 0, 0.1666]], "relaxed_in": "r²SCAN", "starting_structure": "a calculated one from the Alexandria database"}, "values": {"filled_shells": {"Mn 3d": {"electrons_per_atom": 5.4, "centre_eV": -3.14, "lower_mark_eV": -5.0, "upper_mark_eV": -1.4}, "Pd 4d": {"electrons_per_atom": 9.4, "centre_eV": -2.38, "lower_mark_eV": -4.9, "upper_mark_eV": -0.7}, "Au 5d": {"electrons_per_atom": 9.7, "centre_eV": -4.34, "lower_mark_eV": -5.5, "upper_mark_eV": -1.6}}, "states_at_the_fermi_level_per_eV_per_atom": 0.53, "mean_states_per_eV_per_atom_in_ranges_from_the_fermi_level": {"−1.5 to 0 eV": 1.41, "−0.3 to 0 eV": 0.62, "0 to 0.3 eV": 0.4, "0 to 1.5 eV": 0.33}, "shares_at_the_fermi_level_percent": {"Pd 4d": 65, "Au 5d": 6, "Mn 3d": 5, "the rest": 24}, "states_at_the_fermi_level_per_eV_per_atom_of_its_element": {"Mn 3d": 0.15, "Pd 4d": 0.59, "Au 5d": 0.13}}, "ground_state": {"method": "r²SCAN", "program": "our DFT code", "energy_above_hull_meV_per_atom": 10, "magnetic_order": "antiferromagnetic"}, "notes_on_the_results": {"notes": ["Within 1.5 eV of the Fermi level the density of states, per eV and atom and averaged over about 0.1 eV, is highest (1.83) at −0.75 eV. Within 1.5 eV of the Fermi level it is lowest (0.24) at +0.65 eV.", "The remaining notes are on the crystal's structure and ground state.", "A non-collinear magnetic order, of which none was calculated, is likely to be lower."]}, "run_times": {"this_property": ["Our DFT code, r²SCAN single point with density of states (24 atoms, 175 k-points, 1,200-point k-mesh for the density of states, spin-polarised): 17 min on 16 vCPUs (AMD EPYC)."]}}